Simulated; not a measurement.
{"formula": "PtAs2", "space_group": "Pa-3", "property": "the elastic constants, and the bulk, shear and Young's moduli", "method": {"name": "small strains, starting from the crystal as relaxed in BEEF-vdW", "program": "VASP 6.6.1", "run_in": "BEEF-vdW", "as_run": ["VASP strained the relaxed crystal, in BEEF-vdW."], "in_general": "The cell is strained slightly along each independent direction, its atoms are relaxed, and the elastic constants are read from the stresses, in the ground state's own method and magnetic order. The moduli are Hill's means for a dense polycrystal at 0 K. They say how a perfect crystal gives at first, and nothing of when it yields or breaks. Our DFT code, VASP or ABINIT gives the forces and stresses, and our own scripts fit the constants to them. Outside our DFT code they also relax the atoms, and they correct VASP's stress for its cutoff."}, "notes": ["VASP strained the relaxed crystal, in BEEF-vdW."], "structure": {"cell": {"a": 6.104}, "sites": [["Pt", "4a", 0, 0, 0], ["As", "8c", 0.384, 0.384, 0.384]], "relaxed_in": "BEEF-vdW", "starting_structure": "a measured one from the Crystallography Open Database"}, "values": {"bulk_modulus_in_GPa": 120, "shear_modulus_in_GPa": 77, "Young's_modulus_in_GPa": 190}, "notes_on_the_results": {"notes": ["Elastic constants in GPa (atoms relaxed under strains of about 2%): C₁₁ = 262, C₁₂ = 49.0, C₄₄ = 61.4.", "A polycrystal, by Hill's mean: bulk modulus 120 GPa, shear modulus 76.7 GPa, Young's modulus 190 GPa, Poisson's ratio 0.24."]}, "run_times": {"this_calculation": ["The learned potential PET-OMat, finite-difference Hessian to precondition DFT's relaxation, 2 runs (12 atoms): 11 to 12 s each on 4 vCPUs (AMD EPYC).", "VASP, BEEF-vdW relaxation in a fixed cell for the elastic constants, 2 runs (12 atoms, 10×10×10 k-mesh, 3 steps): 43 to 48 min each on 16 vCPUs (AMD EPYC).", "Together these used 24 vCPU-hours."]}}